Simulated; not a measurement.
{"formula": "VPd9Sn2", "space_group": "P4/mmm", "property": "orbital make-up of the electronic states", "method": {"name": "r²SCAN, with Löwdin's projections of the states", "program": "our DFT code", "known_error": "In our tests on 61 crystals, our DFT code and VASP agreed within 0.05 eV on a centre and 1 point on a share nine times in ten, but another choice of orbitals often changes a share by 10 to 60% of itself, and typically moves a centre by 0.1 eV, or by 0.3 for an early metal's d and 0.7 for a metal's p."}, "notes": ["Our DFT code projects the states on free atoms' orbitals, made orthogonal by Löwdin's method, and our own script averages over energy, so counts and shares are approximate.", "A shell's centre is the mean energy of the middle 80% of its filled states, over all its element's atoms, and its marks are the means around their 10% and 90% points. Its count includes its share of the bonds, so a formally empty shell has one too.", "Energies are from the Fermi level, and states are counted down to −12 eV, or −17 for V 3d, Sn 5s and Sn 5p. A shell may have gaps between its marks, so its centre is a mean and needn't be a level. Weight in a distant band can pull a mark far out, and the centre too.", "Densities of states are of both spins, and are converged to about 5%, except beside narrow peaks and in dips. Those at the Fermi level are averaged over about 0.1 eV, so beside a steep edge they take in its tail.", "The rest of the states lies in shells that aren't named, such as most elements' outer s, or in no orbital, as between the atoms. Most metals' empty p shells aren't projected on, so their neighbours' counts and shares take in part of that weight.", "These states are calculated without spin–orbit coupling, which would split Sn 5p.", "The remaining notes are on the crystal's structure and ground state.", "r²SCAN can give a metal moments that are too large, or that the real one lacks, and can choose the wrong order."], "structure": {"cell": {"a": 3.966, "c": 11.858}, "sites": [["V", "1a", 0, 0, 0], ["Pd", "1c", 0.5, 0.5, 0], ["Pd", "2e", 0, 0.5, 0.5], ["Pd", "2h", 0.5, 0.5, 0.3302], ["Pd", "4i", 0, 0.5, 0.1588], ["Sn", "2g", 0, 0, 0.3298]], "relaxed_in": "r²SCAN", "starting_structure": "a calculated one from the Alexandria database"}, "values": {"filled_shells": {"V 3d": {"electrons_per_atom": 3.6, "centre_eV": -1.99, "lower_mark_eV": -4.6, "upper_mark_eV": -0.3}, "Pd 4d": {"electrons_per_atom": 9.3, "centre_eV": -3.0, "lower_mark_eV": -4.9, "upper_mark_eV": -1.1}, "Sn 5s": {"electrons_per_atom": 1.4, "centre_eV": -7.78, "lower_mark_eV": -9.7, "upper_mark_eV": -1.2}, "Sn 5p": {"electrons_per_atom": 2.4, "centre_eV": -4.46, "lower_mark_eV": -6.1, "upper_mark_eV": -1.5}}, "states_at_the_fermi_level_per_eV_per_atom": 0.29, "mean_states_per_eV_per_atom_in_ranges_from_the_fermi_level": {"−1.5 to 0 eV": 0.92, "−0.3 to 0 eV": 0.4, "0 to 0.3 eV": 0.37, "0 to 1.5 eV": 0.51}, "shares_at_the_fermi_level_percent": {"Pd 4d": 40, "V 3d": 29, "Sn 5p": 15, "Sn 5s": 2, "the rest": 14}, "states_at_the_fermi_level_per_eV_per_atom_of_its_element": {"V 3d": 1.01, "Pd 4d": 0.16, "Sn 5s": 0.034, "Sn 5p": 0.26}}, "ground_state": {"method": "r²SCAN", "program": "our DFT code", "energy_above_hull_meV_per_atom": 3, "magnetic_order": "antiferromagnetic"}, "notes_on_the_results": {"notes": ["Within 1.5 eV of the Fermi level the density of states, per eV and atom and averaged over about 0.1 eV, is highest (1.58) at the lower end of that range. Within 1.5 eV of the Fermi level it is lowest (0.28) at −0.05 eV."]}, "run_times": {"this_property": ["Our DFT code, r²SCAN single point with density of states (24 atoms, 147 k-points, 864-point k-mesh for the density of states, spin-polarised): 2.8 min on 16 vCPUs (AMD EPYC)."]}}